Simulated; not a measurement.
{"formula": "Tl3NiCl6", "space_group": "P2_1/c", "property": "plasma frequency and Fermi velocity", "method": {"name": "r²SCAN+U+rVV10 (U = 2.4 eV on Ni)", "program": "The DFT code and BoltzTraP2 26.3.1", "known_error": "In our tests on 28 metals, its plasma frequencies missed the measured ones by 13% in the median and were mostly too high, most of all in the magnets Fe and FeSn, at 1.7 and 2.6 times the measured."}, "notes": ["BoltzTraP2 interpolated the bands from 314 irreducible k-points. The sums over the Fermi surface are at 300 K, without spin–orbit coupling. The plasma frequency is Drude's, unscreened. All electrons are taken to have one mean free path λ, which isn't calculated. Correlations that make electrons heavier are left out.", "These figures depend on the U, and this method can leave a real Mott insulator metallic.", "These are the figures of the magnetic order that is given, and can change much with that order.", "The remaining notes are on the crystal's structure and ground state.", "r²SCAN+U+rVV10 can choose the wrong magnetic order, or give one to a crystal that really has none."], "caution": "Some of these results are doubtful; see the notes after them.", "structure": {"cell": {"a": 7.057, "b": 7.228, "c": 12.408, "beta": 124.72}, "sites": [["Tl", "2a", 0, 0, 0], ["Tl", "4e", 0.2647, 0.0539, 0.7513], ["Ni", "2d", 0.5, 0, 0.5], ["Cl", "4e", 0.2092, 0.0026, 0.2685], ["Cl", "4e", 0.254, 0.687, 0.0299], ["Cl", "4e", 0.3418, 0.2262, 0.0285]], "relaxed_in": "r²SCAN+U+rVV10 (U = 2.4 eV on Ni)", "starting_structure": "a calculated one from the Alexandria database"}, "values": {"plasma_frequency_eV": 0.9, "rms_fermi_velocity_1e5_m_per_s": 2.45, "resistivity_times_mean_free_path_1e-16_ohm_m2": 161, "lowest_plasma_frequency_eV": 0.86, "highest_plasma_frequency_eV": 0.92, "resistivity_times_mean_free_path_along_best_axis_1e-16_ohm_m2": 155, "resistivity_times_mean_free_path_along_worst_axis_1e-16_ohm_m2": 172, "spin_polarisation_of_current_percent": 19}, "ground_state": {"method": "r²SCAN+U+rVV10", "program": "dft", "energy_above_hull_meV_per_atom": 67, "magnetic_order": "ferromagnetic"}, "notes_on_the_results": {"notes": ["The plasma frequency is 0.86 eV at 3° from a and 0.92 across that direction, with a root mean square of 0.90.", "The resistivity times λ is 155 × 10⁻¹⁶ Ω m² along b, 156 at 4° from the normal to the ab plane and 172 at 4° from a, with a harmonic mean of 161.", "The mean plasma frequency is 0.70 eV for the majority spin and 0.57 eV for the minority spin, which add in squares. In these sums the two spins have 0.03 and 0.10 states per eV and atom, with root-mean-square velocities of 3.88 and 1.78 × 10⁵ m/s. With one relaxation time, the current's spin polarisation is 19%, in favour of the majority spin.", "In this method it has few carriers, whose number rests on a slight overlap of the bands, so these figures are only rough.", "The remaining notes are on the crystal's structure and ground state.", "The crystal comes out as a metal with its U, which suits insulators: a U favours moments, and an order of charges or orbitals that would open a gap can be missed."]}, "run_times": {"this_property": ["r²SCAN+U+rVV10 single point with band energies, 5 runs (20 atoms, 200 k-points, spin-polarised): from 86 s (bands at 48 k-points) to 3.1 min (bands at 320 k-points) on 16 vCPUs (Intel Xeon), summing to 11 min.", "BoltzTraP2, band interpolation and Boltzmann transport, 3 runs (20 atoms, 4 bands): from 2 s (48 irreducible k-points) to 3 s (314 irreducible k-points) on 4 vCPUs (AMD EPYC), summing to 8 s.", "Together these used 3.0 vCPU-hours."]}}